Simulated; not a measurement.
{"formula": "C16H10F4I2N6O2", "space_group": "P-1", "property": "spin–orbit splittings at the band edges", "method": {"name": "r²SCAN with spin–orbit coupling", "program": "dft", "known_error": "In our tests on 11 semiconductors with no atom heavier than tellurium, r²SCAN's split-off energies were typically 5% under the measured ones (in Carrier and Wei, arXiv:cond-mat/0403409), while its gaps are usually too narrow, and its spin splittings have had only one test against measurement (Sakano et al., arXiv:1205.3005)."}, "notes": ["The bands, and so the gap, were made self-consistent with spin–orbit coupling, with no atom moved.", "The crystal has an inversion, which with time reversal keeps every level twofold, so no band's spins are split.", "Coordinates of k are in the reciprocal axes of the conventional cell.", "The remaining notes are on the crystal's structure and ground state.", "In a crystal of molecules, the gap in r²SCAN+rVV10 was typically 35 to 45% narrower than by G₀W₀ in our tests."], "caution": "The crystal's structure or ground state is in some doubt; see the notes after the results.", "values": {"r²SCAN_gap_without_the_coupling_eV": 2.66, "r²SCAN_gap_with_the_coupling_eV": 2.61, "valence_top_at": "near k = (0.5, 0.5, 0.33)", "conduction_bottom_at": "zone-boundary point k = (0, 0.5, 0.5)", "valence_spin_splitting_meV": 0, "valence_spin_splitting_coefficient_α_eV_Å": 0, "conduction_spin_splitting_meV": 0, "conduction_spin_splitting_coefficient_α_eV_Å": 0}, "structure": {"cell": {"a": 5.17, "b": 5.736, "c": 15.896, "alpha": 85.12, "beta": 91.2, "gamma": 77.69}, "sites": [["C", "2i", 0.0008, 0.4564, 0.4166], ["C", "2i", 0.0514, 0.8594, 0.8723], ["C", "2i", 0.1544, 0.0357, 0.8275], ["C", "2i", 0.1346, 0.6652, 0.5267], ["C", "2i", 0.138, 0.6233, 0.442], ["C", "2i", 0.1793, 0.0726, 0.0727], ["C", "2i", 0.3574, 0.57, 0.8193], ["C", "2i", 0.4603, 0.746, 0.7742], ["H", "2i", 0.0693, 0.2236, 0.8325], ["H", "2i", 0.1879, 0.4234, 0.0486], ["H", "2i", 0.4328, 0.2218, -0.0009], ["H", "2i", 0.4446, 0.3818, 0.8161], ["H", "2i", 0.3726, 0.303, 0.2656], ["O", "2i", 0.2699, 0.8584, 0.0628], ["N", "2i", 0.1512, 0.6261, 0.8676], ["N", "2i", 0.2746, 0.254, 0.0375], ["N", "2i", 0.359, 0.9783, 0.7777], ["I", "2i", 0.3476, 0.796, 0.3552], ["F", "2i", -0.0096, 0.4139, 0.3352], ["F", "2i", 0.2665, 0.8204, 0.5556]], "relaxed_in": "r²SCAN+rVV10", "starting_structure": "a measured one from the Crystallography Open Database"}, "ground_state": {"method": "r²SCAN+rVV10", "program": "dft", "energy_above_hull_meV_per_atom": 314, "magnetic_order": "none"}, "notes_on_the_results": {"notes": ["Without the coupling, neither edge is a threefold level that lies clear of the other bands, so no split-off energy is given.", "The remaining notes are on the crystal's structure and ground state.", "Its volume ends 8% smaller and its cell's a ends 8% shorter than in the measured structure from which it began. The calculation leaves out thermal and zero-point expansion."]}, "run_times": {"this_property": ["r²SCAN single point, 2 runs (40 atoms): 8 s (24 k-points) and 23 s (96 k-points) on 16 vCPUs (Intel Xeon).", "r²SCAN single point with band energies, 2 runs (40 atoms, 24 k-points): 21 s (bands at 68 k-points) and 24 s (bands at 21 k-points) on 16 vCPUs (Intel Xeon).", "r²SCAN+SOC single point with band energies (40 atoms, 24 k-points, with a search for the band edges over many further k-points): 20 s on 16 vCPUs (AMD EPYC).", "Together these used 26 vCPU-minutes."]}}